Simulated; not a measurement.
{"material": "amorphous Ti₀.₉Sr₀.₁O₁.₉ on GaN", "family": "amorphous insulators on GaN and silicon carbide", "design": {"channel": "GaN", "host": "Ti", "guest": "Sr", "share": 0.1, "nitrogen": 0}, "what": "one periodic stack of amorphous Ti₀.₉Sr₀.₁O₁.₉ and GaN(0001), with two interfaces", "formula": "Ga120Sr4Ti34H18N120O81", "method": "Quenched from the melt with the learned potential PET-MAD, and partly relaxed in r²SCAN with the channel's inner planes held. The barriers use this stack's line-up, HSE06 edges for the channel, and dielectric-dependent PBE0 edges for the vibrating glass. The channel is two mirrored halves, whose backs are capped with hydrogen and face each other across a gap.", "check_against_measurements": {"summary": "Barriers for holes were compared with 18 photoemission values from three groups, mostly of simple oxides on GaN. A change of insulator within one group's values was 0.63 eV off, against 1.03 eV for predicting no change, but among the metal oxides alone it was hardly better than predicting no change. Barriers for electrons failed the same check (1.6 eV off, no better than no change), and oxynitrides, the interface's own dipole and the other properties are unchecked.", "properties": {"barrier for holes": {"bar": "missed, with an error in a change of 0.63 eV, where 0.5 was allowed and predicting no change gives 1.03", "least_change_taken_as_resolved": "0.65 eV"}}, "failed": {"barrier for electrons": "an error in a change of 1.63 eV, against a bar of 0.50 and 1.60 for predicting no change"}}, "known_limit": "Against 12 measured cases on GaN and SiC, ten of this method's conduction edges were within about 0.8 eV, as often high as low. MgO's was about 3 eV too low, and that of an oxide of Al and Ti 1.5 eV too high. So a change in the barrier for electrons between insulators was no better than predicting none.", "caveats": ["By our own rule, a cell is partly crystallised if its cations' strongest Bragg peak is over half a perfect crystal's. Glassy ones have 0.15 to 0.4 of it, and some lie between.", "The hybrid's gaps of these glasses can miss those of real films by about 2 eV either way. Silica's is 9.9 eV against a measured 8.9 (Afanas'ev and Stesmans, 2000), and MgO's barriers on GaN are 2.3 eV for holes and 0.1 for electrons, against a measured 1.2 and 2.8 (Supardan and colleagues, 2019)."], "against_photoemission": "This very pair wasn't compared. In the check's TiO₂ on GaN, the insulator's conduction edge over the channel's valence edge is 0.53 eV above one group's measured value, and the barrier for holes is 0.34 eV above one group's measured value. This design may miss by another amount.", "quench_ps": 13.8, "partly_crystallised": false, "strongest_bragg_peak_of_the_cations": 0.19, "barriers_ev": {"electrons": 0.754, "holes": 0.719}, "r2scan_gap_at_one_k_point_ev": 2.337, "largest_force_left_ev_angstrom": 0.127, "structure_from_learned_potential": {"lattice_angstrom": [[9.567, 5.524, 0.0], [-9.567, 5.524, 0.0], [0.0, 0.0, 45.877]], "sites_fractional": [["Ga", 0.9952, 0.4943, 0.6094], ["Ga", 0.1646, 0.834, 0.6129], ["Ga", 0.0031, 0.9993, 0.6104], ["Ga", 0.1562, 0.3273, 0.6156], ["Ga", 0.3321, 0.6668, 0.605], ["Ga", 0.3303, 0.1732, 0.6147], ["Ga", 0.5018, 0.502, 0.6116], ["Ga", 0.6761, 0.833, 0.6117], ["Ga", 0.4963, 0.0025, 0.6125], ["Ga", 0.6616, 0.3312, 0.6128], ["Ga", 0.8315, 0.6621, 0.6079], ["Ga", 0.8247, 0.1577, 0.6123], ["N", 0.1653, 0.6662, 0.5968], ["N", 0.3285, 0.0029, 0.5992], ["N", 0.1673, 0.172, 0.5975], ["N", 0.328, 0.4959, 0.5999], ["N", 0.5034, 0.8345, 0.5994], ["N", 0.498, 0.3341, 0.5978], ["N", 0.6645, 0.6647, 0.596], ["N", 0.8365, 1.0, 0.5968], ["N", 0.663, 0.1661, 0.5975], ["N", 0.8284, 0.4916, 0.5961], ["N", 0.9997, 0.8313, 0.5967], ["N", 0.9939, 0.3259, 0.5981], ["Ga", 0.165, 0.6671, 0.5541], ["Ga", 0.3323, 0.0013, 0.5561], ["Ga", 0.1677, 0.168, 0.5556], ["Ga", 0.3321, 0.4967, 0.5552], ["Ga", 0.5026, 0.8358, 0.5549], ["Ga", 0.4998, 0.3326, 0.5556], ["Ga", 0.6661, 0.6664, 0.5543], ["Ga", 0.8345, 0.0007, 0.5548], ["Ga", 0.6669, 0.1676, 0.5554], ["Ga", 0.8317, 0.4976, 0.5543], ["Ga", 0.0006, 0.8338, 0.5546], ["Ga", 0.9993, 0.3311, 0.5555], ["N", 0.0, 0.5, 0.541], ["N", 0.1667, 0.8333, 0.541], ["N", 0.0, 0.0, 0.541], ["N", 0.1667, 0.3333, 0.541], ["N", 0.3333, 0.6667, 0.541], ["N", 0.3333, 0.1667, 0.541], ["N", 0.5, 0.5, 0.541], ["N", 0.6667, 0.8333, 0.541], ["N", 0.5, 0.0, 0.541], ["N", 0.6667, 0.3333, 0.541], ["N", 0.8333, 0.6667, 0.541], ["N", 0.8333, 0.1667, 0.541], ["Ga", 0.0, 0.5, 0.4984], ["Ga", 0.1667, 0.8333, 0.4984], ["Ga", 0.0, 0.0, 0.4984], ["Ga", 0.1667, 0.3333, 0.4984], ["Ga", 0.3333, 0.6667, 0.4984], ["Ga", 0.3333, 0.1667, 0.4984], ["Ga", 0.5, 0.5, 0.4984], ["Ga", 0.6667, 0.8333, 0.4984], ["Ga", 0.5, 0.0, 0.4984], ["Ga", 0.6667, 0.3333, 0.4984], ["Ga", 0.8333, 0.6667, 0.4984], ["Ga", 0.8333, 0.1667, 0.4984], ["N", 0.1667, 0.6667, 0.4844], ["N", 0.3333, 1.0, 0.4844], ["N", 0.1667, 0.1667, 0.4844], ["N", 0.3333, 0.5, 0.4844], ["N", 0.5, 0.8333, 0.4844], ["N", 0.5, 0.3333, 0.4844], ["N", 0.6667, 0.6667, 0.4844], ["N", 0.8333, 1.0, 0.4844], ["N", 0.6667, 0.1667, 0.4844], ["N", 0.8333, 0.5, 0.4844], ["N", 0.0, 0.8333, 0.4844], ["N", 1.0, 0.3333, 0.4844], ["Ga", 0.1667, 0.6667, 0.4418], ["Ga", 0.3333, 1.0, 0.4418], ["Ga", 0.1667, 0.1667, 0.4418], ["Ga", 0.3333, 0.5, 0.4418], ["Ga", 0.5, 0.8333, 0.4418], ["Ga", 0.5, 0.3333, 0.4418], ["Ga", 0.6667, 0.6667, 0.4418], ["Ga", 0.8333, 1.0, 0.4418], ["Ga", 0.6667, 0.1667, 0.4418], ["Ga", 0.8333, 0.5, 0.4418], ["Ga", 0.0, 0.8333, 0.4418], ["Ga", 1.0, 0.3333, 0.4418], ["N", 0.0, 0.5, 0.4278], ["N", 0.1667, 0.8333, 0.4278], ["N", 0.0, 0.0, 0.4278], ["N", 0.1667, 0.3333, 0.4278], ["N", 0.3333, 0.6667, 0.4278], ["N", 0.3333, 0.1667, 0.4278], ["N", 0.5, 0.5, 0.4278], ["N", 0.6667, 0.8333, 0.4278], ["N", 0.5, 0.0, 0.4278], ["N", 0.6667, 0.3333, 0.4278], ["N", 0.8333, 0.6667, 0.4278], ["N", 0.8333, 0.1667, 0.4278], ["Ga", 0.0, 0.5, 0.3851], ["Ga", 0.1667, 0.8333, 0.3851], ["Ga", 0.0, 0.0, 0.3851], ["Ga", 0.1667, 0.3333, 0.3851], ["Ga", 0.3333, 0.6667, 0.3851], ["Ga", 0.3333, 0.1667, 0.3851], ["Ga", 0.5, 0.5, 0.3851], ["Ga", 0.6667, 0.8333, 0.3851], ["Ga", 0.5, 0.0, 0.3851], ["Ga", 0.6667, 0.3333, 0.3851], ["Ga", 0.8333, 0.6667, 0.3851], ["Ga", 0.8333, 0.1667, 0.3851], ["N", 0.1667, 0.6667, 0.3712], ["N", 0.3333, 1.0, 0.3712], ["N", 0.1667, 0.1667, 0.3712], ["N", 0.3333, 0.5, 0.3712], ["N", 0.5, 0.8333, 0.3712], ["N", 0.5, 0.3333, 0.3712], ["N", 0.6667, 0.6667, 0.3712], ["N", 0.8333, 1.0, 0.3712], ["N", 0.6667, 0.1667, 0.3712], ["N", 0.8333, 0.5, 0.3712], ["N", 0.0, 0.8333, 0.3712], ["N", 1.0, 0.3333, 0.3712], ["H", 0.3333, 1.0, 0.349], ["H", 0.1667, 0.1667, 0.349], ["H", 0.3333, 0.5, 0.349], ["H", 0.5, 0.8333, 0.349], ["H", 0.6667, 0.6667, 0.349], ["H", 0.6667, 0.1667, 0.349], ["H", 0.8333, 0.5, 0.349], ["H", 0.0, 0.8333, 0.349], ["H", 1.0, 0.3333, 0.349], ["Ga", 0.9993, 0.4972, 0.0003], ["Ga", 0.1618, 0.8295, 0.0022], ["Ga", 0.9998, 0.9988, 0.0009], ["Ga", 0.1661, 0.3314, 0.0005], ["Ga", 0.3313, 0.6691, 0.0004], ["Ga", 0.3319, 0.1619, 0.9972], ["Ga", 0.4998, 0.4978, 0.001], ["Ga", 0.6591, 0.8293, 0.9989], ["Ga", 0.5027, 0.0012, 0.0003], ["Ga", 0.6659, 0.3309, 0.0005], ["Ga", 0.8326, 0.668, 0.0012], ["Ga", 0.8345, 0.1682, 0.9997], ["N", 0.1635, 0.6634, 0.0152], ["N", 0.3325, 0.9975, 0.0129], ["N", 0.1685, 0.1656, 0.0139], ["N", 0.3323, 0.5008, 0.013], ["N", 0.4981, 0.833, 0.0145], ["N", 0.4966, 0.3278, 0.0133], ["N", 0.6652, 0.6672, 0.0148], ["N", 0.8296, 0.9972, 0.0123], ["N", 0.6682, 0.1658, 0.015], ["N", 0.8331, 0.5001, 0.0133], ["N", 0.9975, 0.8334, 0.0155], ["N", 0.0006, 0.3323, 0.0144], ["Ga", 0.1664, 0.6659, 0.057], ["Ga", 0.3338, 0.0004, 0.0561], ["Ga", 0.1677, 0.1666, 0.0563], ["Ga", 0.3332, 0.5004, 0.0562], ["Ga", 0.5001, 0.8334, 0.0566], ["Ga", 0.4991, 0.3319, 0.0561], ["Ga", 0.6667, 0.6674, 0.0567], ["Ga", 0.8324, 0.9994, 0.0558], ["Ga", 0.6671, 0.1664, 0.0568], ["Ga", 0.8335, 0.5001, 0.0564], ["Ga", 0.9995, 0.8334, 0.0573], ["Ga", 0.0, 0.3331, 0.0567], ["N", 0.0, 0.5, 0.0706], ["N", 0.1667, 0.8333, 0.0706], ["N", 0.0, 0.0, 0.0706], ["N", 0.1667, 0.3333, 0.0706], ["N", 0.3333, 0.6667, 0.0706], ["N", 0.3333, 0.1667, 0.0706], ["N", 0.5, 0.5, 0.0706], ["N", 0.6667, 0.8333, 0.0706], ["N", 0.5, 0.0, 0.0706], ["N", 0.6667, 0.3333, 0.0706], ["N", 0.8333, 0.6667, 0.0706], ["N", 0.8333, 0.1667, 0.0706], ["Ga", 0.0, 0.5, 0.1132], ["Ga", 0.1667, 0.8333, 0.1132], ["Ga", 0.0, 0.0, 0.1132], ["Ga", 0.1667, 0.3333, 0.1132], ["Ga", 0.3333, 0.6667, 0.1132], ["Ga", 0.3333, 0.1667, 0.1132], ["Ga", 0.5, 0.5, 0.1132], ["Ga", 0.6667, 0.8333, 0.1132], ["Ga", 0.5, 0.0, 0.1132], ["Ga", 0.6667, 0.3333, 0.1132], ["Ga", 0.8333, 0.6667, 0.1132], ["Ga", 0.8333, 0.1667, 0.1132], ["N", 0.1667, 0.6667, 0.1272], ["N", 0.3333, 1.0, 0.1272], ["N", 0.1667, 0.1667, 0.1272], ["N", 0.3333, 0.5, 0.1272], ["N", 0.5, 0.8333, 0.1272], ["N", 0.5, 0.3333, 0.1272], ["N", 0.6667, 0.6667, 0.1272], ["N", 0.8333, 1.0, 0.1272], ["N", 0.6667, 0.1667, 0.1272], ["N", 0.8333, 0.5, 0.1272], ["N", 0.0, 0.8333, 0.1272], ["N", 1.0, 0.3333, 0.1272], ["Ga", 0.1667, 0.6667, 0.1698], ["Ga", 0.3333, 1.0, 0.1698], ["Ga", 0.1667, 0.1667, 0.1698], ["Ga", 0.3333, 0.5, 0.1698], ["Ga", 0.5, 0.8333, 0.1698], ["Ga", 0.5, 0.3333, 0.1698], ["Ga", 0.6667, 0.6667, 0.1698], ["Ga", 0.8333, 1.0, 0.1698], ["Ga", 0.6667, 0.1667, 0.1698], ["Ga", 0.8333, 0.5, 0.1698], ["Ga", 0.0, 0.8333, 0.1698], ["Ga", 1.0, 0.3333, 0.1698], ["N", 0.0, 0.5, 0.1838], ["N", 0.1667, 0.8333, 0.1838], ["N", 0.0, 0.0, 0.1838], ["N", 0.1667, 0.3333, 0.1838], ["N", 0.3333, 0.6667, 0.1838], ["N", 0.3333, 0.1667, 0.1838], ["N", 0.5, 0.5, 0.1838], ["N", 0.6667, 0.8333, 0.1838], ["N", 0.5, 0.0, 0.1838], ["N", 0.6667, 0.3333, 0.1838], ["N", 0.8333, 0.6667, 0.1838], ["N", 0.8333, 0.1667, 0.1838], ["Ga", 0.0, 0.5, 0.2264], ["Ga", 0.1667, 0.8333, 0.2264], ["Ga", 0.0, 0.0, 0.2264], ["Ga", 0.1667, 0.3333, 0.2264], ["Ga", 0.3333, 0.6667, 0.2264], ["Ga", 0.3333, 0.1667, 0.2264], ["Ga", 0.5, 0.5, 0.2264], ["Ga", 0.6667, 0.8333, 0.2264], ["Ga", 0.5, 0.0, 0.2264], ["Ga", 0.6667, 0.3333, 0.2264], ["Ga", 0.8333, 0.6667, 0.2264], ["Ga", 0.8333, 0.1667, 0.2264], ["N", 0.1667, 0.6667, 0.2404], ["N", 0.3333, 1.0, 0.2404], ["N", 0.1667, 0.1667, 0.2404], ["N", 0.3333, 0.5, 0.2404], ["N", 0.5, 0.8333, 0.2404], ["N", 0.5, 0.3333, 0.2404], ["N", 0.6667, 0.6667, 0.2404], ["N", 0.8333, 1.0, 0.2404], ["N", 0.6667, 0.1667, 0.2404], ["N", 0.8333, 0.5, 0.2404], ["N", 0.0, 0.8333, 0.2404], ["N", 1.0, 0.3333, 0.2404], ["H", 0.3333, 1.0, 0.2626], ["H", 0.1667, 0.1667, 0.2626], ["H", 0.3333, 0.5, 0.2626], ["H", 0.5, 0.8333, 0.2626], ["H", 0.6667, 0.6667, 0.2626], ["H", 0.6667, 0.1667, 0.2626], ["H", 0.8333, 0.5, 0.2626], ["H", 0.0, 0.8333, 0.2626], ["H", 1.0, 0.3333, 0.2626], ["O", 0.4267, 0.6977, 0.9082], ["O", 0.3171, 0.0267, 0.8779], ["O", 0.1175, 0.3089, 0.6561], ["Ti", 0.6328, 0.1413, 0.6728], ["Sr", 0.1236, 0.093, 0.8632], ["Ti", 0.7599, 0.9351, 0.8961], ["O", 0.6064, 0.6046, 0.7558], ["O", 0.7665, 0.1006, 0.6502], ["Ti", 0.5057, 0.3743, 0.6728], ["O", 0.0155, 0.5651, 0.7006], ["O", 0.8685, 0.0387, 0.8656], ["O", 0.8458, 0.6506, 0.8017], ["Ti", 0.7604, 0.9792, 0.7709], ["Ti", 0.3163, 0.2398, 0.7378], ["O", 0.2413, 0.7171, 0.8686], ["O", 0.1978, 0.2594, 0.8204], ["O", 0.6213, 0.3023, 0.6534], ["Ti", 0.9035, 0.6728, 0.8413], ["O", 0.8574, 0.408, 0.7749], ["O", 0.0438, 0.7108, 0.9132], ["O", 0.4886, 0.0161, 0.6517], ["O", 0.6435, 0.2296, 0.811], ["O", 0.7377, 0.8295, 0.6488], ["O", 0.3302, 0.7709, 0.8077], ["Ti", 0.1917, 0.842, 0.8849], ["O", 0.6341, 0.988, 0.6978], ["O", 0.0283, 0.1877, 0.9138], ["Sr", 0.7242, 0.293, 0.864], ["Ti", 0.9634, 0.5951, 0.7808], ["Ti", 0.3008, 0.8924, 0.7854], ["O", 0.5315, 0.5251, 0.6516], ["O", 0.7232, 0.8025, 0.7019], ["O", 0.2248, 0.4949, 0.8458], ["Ti", 0.6403, 0.6234, 0.8695], ["O", 0.1538, 0.3056, 0.9602], ["O", 0.5375, 0.0126, 0.9605], ["Ti", 0.9916, 0.3194, 0.9316], ["Ti", 0.8006, 0.9286, 0.8314], ["Ti", 0.9961, 0.6603, 0.6688], ["O", 0.9467, 0.0798, 0.6919], ["O", 0.0239, 0.9984, 0.9607], ["O", 0.6343, 0.5853, 0.9069], ["Ti", 0.1896, 0.5993, 0.8183], ["O", 0.3473, 0.0465, 0.8078], ["Sr", 0.0709, 0.8874, 0.7309], ["O", 0.689, 0.797, 0.7952], ["O", 0.5532, 0.1548, 0.7086], ["O", 0.0628, 0.0165, 0.6483], ["O", 0.3133, 0.1429, 0.9566], ["O", 0.1765, 0.0813, 0.7669], ["O", 0.7623, 0.5339, 0.8616], ["O", 0.028, 0.4974, 0.9598], ["O", 0.8355, 0.6282, 0.6464], ["Ti", 0.0007, 0.403, 0.6844], ["O", 0.3956, 0.5645, 0.7994], ["O", 0.6764, 0.3041, 0.9616], ["O", 0.4738, 0.3572, 0.8199], ["Ti", 0.3625, 0.1161, 0.9152], ["O", 0.0569, 0.825, 0.8591], ["O", 0.2346, 0.3265, 0.7605], ["O", 0.1227, 0.7811, 0.7746], ["O", 0.1072, 0.7859, 0.9635], ["Ti", 0.4676, 0.8446, 0.9336], ["Ti", 0.1452, 0.6669, 0.9408], ["O", 0.9991, 0.4957, 0.649], ["Ti", 0.123, 0.1524, 0.6742], ["Ti", 0.5043, 0.6804, 0.7681], ["Ti", 0.7825, 0.719, 0.7695], ["Ti", 0.1911, 0.461, 0.7497], ["O", 0.8792, 0.6414, 0.7501], ["O", 0.8389, 0.8462, 0.9169], ["O", 0.1509, 0.7929, 0.6519], ["O", 0.1989, 0.119, 0.7088], ["O", 0.1233, 0.5252, 0.7814], ["Ti", 0.562, 0.0204, 0.7323], ["Ti", 0.9899, 0.8382, 0.9355], ["O", 0.2965, 0.2335, 0.9072], ["O", 0.5309, 0.5089, 0.9619], ["O", 0.6124, 0.7926, 0.9587], ["O", 0.8525, 0.196, 0.9595], ["Ti", 0.7451, 0.6829, 0.6779], ["O", 0.1037, 0.3943, 0.7166], ["O", 0.5865, 0.8647, 0.7526], ["O", 0.4544, 0.5203, 0.8611], ["O", 0.9013, 0.308, 0.8294], ["O", 0.3568, 0.6138, 0.7429], ["O", 0.8702, 0.8998, 0.7561], ["O", 0.8243, 0.2912, 0.6916], ["O", 0.7984, 0.7611, 0.8447], ["Ti", 0.155, 0.167, 0.9379], ["O", 0.3888, 0.9444, 0.7507], ["O", 0.826, 0.6943, 0.9611], ["O", 0.9283, 0.755, 0.6913], ["O", 0.3348, 0.2335, 0.6533], ["O", 0.6444, 0.9874, 0.9143], ["Ti", 0.6776, 0.1802, 0.9379], ["O", 0.4171, 0.3563, 0.7085], ["Ti", 0.8178, 0.2439, 0.7976], ["Ti", 0.7714, 0.9607, 0.68], ["Ti", 0.0933, 0.1532, 0.7883], ["O", 0.028, 0.6089, 0.8237], ["O", 0.1312, 0.9762, 0.9146], ["Ti", 0.6563, 0.6589, 0.9433], ["O", 0.3194, 0.8655, 0.9204], ["O", 0.6711, 0.5104, 0.6942], ["O", 0.8408, 0.2927, 0.9114], ["O", 0.5503, 0.1895, 0.9108], ["O", 0.3188, 0.7103, 0.9613], ["O", 0.7361, 0.0309, 0.8094], ["O", 0.6411, 0.8011, 0.8719], ["Sr", 0.7286, 0.3881, 0.7296], ["Ti", 0.4849, 0.2234, 0.7987], ["O", 0.971, 0.0028, 0.8153], ["Ti", 0.2817, 0.589, 0.8837], ["Ti", 0.3602, 0.4326, 0.8261], ["O", 0.1446, 0.5049, 0.9112], ["O", 0.9427, 0.1722, 0.7757], ["O", 0.4706, 0.2543, 0.7599], ["O", 0.7052, 0.1219, 0.7567]]}, "structure_after_r2scan": {"lattice_angstrom": [[9.567, 5.524, 0.0], [-9.567, 5.524, 0.0], [0.0, 0.0, 45.877]], "sites_fractional": [["Ga", 0.997, 0.4948, 0.6094], ["Ga", 0.1658, 0.8339, 0.6128], ["Ga", 0.0045, 0.9995, 0.6106], ["Ga", 0.1575, 0.3278, 0.6153], ["Ga", 0.3331, 0.6672, 0.6054], ["Ga", 0.3319, 0.1739, 0.6147], ["Ga", 0.5032, 0.5022, 0.6116], ["Ga", 0.6779, 0.8333, 0.6121], ["Ga", 0.4977, 0.0026, 0.6127], ["Ga", 0.6629, 0.3313, 0.6129], ["Ga", 0.8328, 0.6623, 0.6082], ["Ga", 0.8257, 0.1574, 0.6121], ["N", 0.1666, 0.6666, 0.5968], ["N", 0.3301, 0.0033, 0.5993], ["N", 0.1685, 0.1721, 0.5975], ["N", 0.3294, 0.4964, 0.5998], ["N", 0.5049, 0.8347, 0.5996], ["N", 0.4996, 0.3347, 0.5978], ["N", 0.6663, 0.6653, 0.5962], ["N", 0.8378, 0.9997, 0.5969], ["N", 0.664, 0.1661, 0.5975], ["N", 0.8301, 0.4923, 0.5963], ["N", 0.0008, 0.8315, 0.5968], ["N", 0.995, 0.3261, 0.5981], ["Ga", 0.1653, 0.6672, 0.5542], ["Ga", 0.3326, 0.0014, 0.5562], ["Ga", 0.1678, 0.168, 0.5556], ["Ga", 0.3322, 0.4968, 0.5553], ["Ga", 0.5029, 0.8359, 0.5552], ["Ga", 0.5, 0.3326, 0.5556], ["Ga", 0.6665, 0.6665, 0.5545], ["Ga", 0.8347, 0.0006, 0.5549], ["Ga", 0.6669, 0.1677, 0.5554], ["Ga", 0.8318, 0.4977, 0.5545], ["Ga", 0.0006, 0.8338, 0.5548], ["Ga", 0.9994, 0.3312, 0.5556], ["N", 0.0, 0.5, 0.541], ["N", 0.1667, 0.8333, 0.541], ["N", 0.0, 0.0, 0.541], ["N", 0.1667, 0.3333, 0.541], ["N", 0.3333, 0.6667, 0.541], ["N", 0.3333, 0.1667, 0.541], ["N", 0.5, 0.5, 0.541], ["N", 0.6667, 0.8333, 0.541], ["N", 0.5, 0.0, 0.541], ["N", 0.6667, 0.3333, 0.541], ["N", 0.8333, 0.6667, 0.541], ["N", 0.8333, 0.1667, 0.541], ["Ga", 0.0, 0.5, 0.4984], ["Ga", 0.1667, 0.8333, 0.4984], ["Ga", 0.0, 0.0, 0.4984], ["Ga", 0.1667, 0.3333, 0.4984], ["Ga", 0.3333, 0.6667, 0.4984], ["Ga", 0.3333, 0.1667, 0.4984], ["Ga", 0.5, 0.5, 0.4984], ["Ga", 0.6667, 0.8333, 0.4984], ["Ga", 0.5, 0.0, 0.4984], ["Ga", 0.6667, 0.3333, 0.4984], ["Ga", 0.8333, 0.6667, 0.4984], ["Ga", 0.8333, 0.1667, 0.4984], ["N", 0.1667, 0.6667, 0.4844], ["N", 0.3333, 1.0, 0.4844], ["N", 0.1667, 0.1667, 0.4844], ["N", 0.3333, 0.5, 0.4844], ["N", 0.5, 0.8333, 0.4844], ["N", 0.5, 0.3333, 0.4844], ["N", 0.6667, 0.6667, 0.4844], ["N", 0.8333, 1.0, 0.4844], ["N", 0.6667, 0.1667, 0.4844], ["N", 0.8333, 0.5, 0.4844], ["N", 0.0, 0.8333, 0.4844], ["N", 1.0, 0.3333, 0.4844], ["Ga", 0.1667, 0.6667, 0.4418], ["Ga", 0.3333, 1.0, 0.4418], ["Ga", 0.1667, 0.1667, 0.4418], ["Ga", 0.3333, 0.5, 0.4418], ["Ga", 0.5, 0.8333, 0.4418], ["Ga", 0.5, 0.3333, 0.4418], ["Ga", 0.6667, 0.6667, 0.4418], ["Ga", 0.8333, 1.0, 0.4418], ["Ga", 0.6667, 0.1667, 0.4418], ["Ga", 0.8333, 0.5, 0.4418], ["Ga", 0.0, 0.8333, 0.4418], ["Ga", 1.0, 0.3333, 0.4418], ["N", 0.0, 0.5, 0.4278], ["N", 0.1667, 0.8333, 0.4278], ["N", 0.0, 0.0, 0.4278], ["N", 0.1667, 0.3333, 0.4278], ["N", 0.3333, 0.6667, 0.4278], ["N", 0.3333, 0.1667, 0.4278], ["N", 0.5, 0.5, 0.4278], ["N", 0.6667, 0.8333, 0.4278], ["N", 0.5, 0.0, 0.4278], ["N", 0.6667, 0.3333, 0.4278], ["N", 0.8333, 0.6667, 0.4278], ["N", 0.8333, 0.1667, 0.4278], ["Ga", 0.0, 0.5, 0.3851], ["Ga", 0.1667, 0.8333, 0.3851], ["Ga", 0.0, 0.0, 0.3851], ["Ga", 0.1667, 0.3333, 0.3851], ["Ga", 0.3333, 0.6667, 0.3851], ["Ga", 0.3333, 0.1667, 0.3851], ["Ga", 0.5, 0.5, 0.3851], ["Ga", 0.6667, 0.8333, 0.3851], ["Ga", 0.5, 0.0, 0.3851], ["Ga", 0.6667, 0.3333, 0.3851], ["Ga", 0.8333, 0.6667, 0.3851], ["Ga", 0.8333, 0.1667, 0.3851], ["N", 0.1667, 0.6667, 0.3712], ["N", 0.3333, 1.0, 0.3712], ["N", 0.1667, 0.1667, 0.3712], ["N", 0.3333, 0.5, 0.3712], ["N", 0.5, 0.8333, 0.3712], ["N", 0.5, 0.3333, 0.3712], ["N", 0.6667, 0.6667, 0.3712], ["N", 0.8333, 1.0, 0.3712], ["N", 0.6667, 0.1667, 0.3712], ["N", 0.8333, 0.5, 0.3712], ["N", 0.0, 0.8333, 0.3712], ["N", 1.0, 0.3333, 0.3712], ["H", 0.3333, 1.0, 0.349], ["H", 0.1667, 0.1667, 0.349], ["H", 0.3333, 0.5, 0.349], ["H", 0.5, 0.8333, 0.349], ["H", 0.6667, 0.6667, 0.349], ["H", 0.6667, 0.1667, 0.349], ["H", 0.8333, 0.5, 0.349], ["H", 0.0, 0.8333, 0.349], ["H", 1.0, 0.3333, 0.349], ["Ga", 0.0013, 0.4998, 1.0], ["Ga", 0.1629, 0.8317, 0.0019], ["Ga", 0.002, 0.0019, 0.0005], ["Ga", 0.1673, 0.3343, 0.0011], ["Ga", 0.3323, 0.6707, 0.0005], ["Ga", 0.3338, 0.1658, 0.9974], ["Ga", 0.5013, 0.4996, 0.0008], ["Ga", 0.6607, 0.8316, 0.999], ["Ga", 0.5037, 0.0031, 0.9997], ["Ga", 0.6676, 0.3331, 0.0007], ["Ga", 0.8347, 0.6714, 0.0006], ["Ga", 0.8359, 0.1707, 0.9996], ["N", 0.1648, 0.6659, 0.0151], ["N", 0.3339, 0.0002, 0.0126], ["N", 0.17, 0.1681, 0.014], ["N", 0.3345, 0.5032, 0.0132], ["N", 0.4996, 0.8355, 0.0143], ["N", 0.4987, 0.3306, 0.0135], ["N", 0.6669, 0.6693, 0.0145], ["N", 0.8314, 0.9995, 0.0121], ["N", 0.6693, 0.1673, 0.0148], ["N", 0.835, 0.5032, 0.0131], ["N", 0.999, 0.8361, 0.0152], ["N", 0.0014, 0.3346, 0.0146], ["Ga", 0.1663, 0.6662, 0.057], ["Ga", 0.334, 0.0007, 0.0559], ["Ga", 0.1677, 0.1667, 0.0564], ["Ga", 0.3336, 0.5007, 0.0563], ["Ga", 0.5003, 0.8339, 0.0565], ["Ga", 0.4993, 0.3323, 0.0562], ["Ga", 0.667, 0.6676, 0.0566], ["Ga", 0.8327, 0.9997, 0.0557], ["Ga", 0.6671, 0.1664, 0.0567], ["Ga", 0.8338, 0.5006, 0.0562], ["Ga", 0.9995, 0.8337, 0.0571], ["Ga", 0.9999, 0.3334, 0.0567], ["N", 0.0, 0.5, 0.0706], ["N", 0.1667, 0.8333, 0.0706], ["N", 0.0, 0.0, 0.0706], ["N", 0.1667, 0.3333, 0.0706], ["N", 0.3333, 0.6667, 0.0706], ["N", 0.3333, 0.1667, 0.0706], ["N", 0.5, 0.5, 0.0706], ["N", 0.6667, 0.8333, 0.0706], ["N", 0.5, 0.0, 0.0706], ["N", 0.6667, 0.3333, 0.0706], ["N", 0.8333, 0.6667, 0.0706], ["N", 0.8333, 0.1667, 0.0706], ["Ga", 0.0, 0.5, 0.1132], ["Ga", 0.1667, 0.8333, 0.1132], ["Ga", 0.0, 0.0, 0.1132], ["Ga", 0.1667, 0.3333, 0.1132], ["Ga", 0.3333, 0.6667, 0.1132], ["Ga", 0.3333, 0.1667, 0.1132], ["Ga", 0.5, 0.5, 0.1132], ["Ga", 0.6667, 0.8333, 0.1132], ["Ga", 0.5, 0.0, 0.1132], ["Ga", 0.6667, 0.3333, 0.1132], ["Ga", 0.8333, 0.6667, 0.1132], ["Ga", 0.8333, 0.1667, 0.1132], ["N", 0.1667, 0.6667, 0.1272], ["N", 0.3333, 1.0, 0.1272], ["N", 0.1667, 0.1667, 0.1272], ["N", 0.3333, 0.5, 0.1272], ["N", 0.5, 0.8333, 0.1272], ["N", 0.5, 0.3333, 0.1272], ["N", 0.6667, 0.6667, 0.1272], ["N", 0.8333, 1.0, 0.1272], ["N", 0.6667, 0.1667, 0.1272], ["N", 0.8333, 0.5, 0.1272], ["N", 0.0, 0.8333, 0.1272], ["N", 1.0, 0.3333, 0.1272], ["Ga", 0.1667, 0.6667, 0.1698], ["Ga", 0.3333, 1.0, 0.1698], ["Ga", 0.1667, 0.1667, 0.1698], ["Ga", 0.3333, 0.5, 0.1698], ["Ga", 0.5, 0.8333, 0.1698], ["Ga", 0.5, 0.3333, 0.1698], ["Ga", 0.6667, 0.6667, 0.1698], ["Ga", 0.8333, 1.0, 0.1698], ["Ga", 0.6667, 0.1667, 0.1698], ["Ga", 0.8333, 0.5, 0.1698], ["Ga", 0.0, 0.8333, 0.1698], ["Ga", 1.0, 0.3333, 0.1698], ["N", 0.0, 0.5, 0.1838], ["N", 0.1667, 0.8333, 0.1838], ["N", 0.0, 0.0, 0.1838], ["N", 0.1667, 0.3333, 0.1838], ["N", 0.3333, 0.6667, 0.1838], ["N", 0.3333, 0.1667, 0.1838], ["N", 0.5, 0.5, 0.1838], ["N", 0.6667, 0.8333, 0.1838], ["N", 0.5, 0.0, 0.1838], ["N", 0.6667, 0.3333, 0.1838], ["N", 0.8333, 0.6667, 0.1838], ["N", 0.8333, 0.1667, 0.1838], ["Ga", 0.0, 0.5, 0.2264], ["Ga", 0.1667, 0.8333, 0.2264], ["Ga", 0.0, 0.0, 0.2264], ["Ga", 0.1667, 0.3333, 0.2264], ["Ga", 0.3333, 0.6667, 0.2264], ["Ga", 0.3333, 0.1667, 0.2264], ["Ga", 0.5, 0.5, 0.2264], ["Ga", 0.6667, 0.8333, 0.2264], ["Ga", 0.5, 0.0, 0.2264], ["Ga", 0.6667, 0.3333, 0.2264], ["Ga", 0.8333, 0.6667, 0.2264], ["Ga", 0.8333, 0.1667, 0.2264], ["N", 0.1667, 0.6667, 0.2404], ["N", 0.3333, 1.0, 0.2404], ["N", 0.1667, 0.1667, 0.2404], ["N", 0.3333, 0.5, 0.2404], ["N", 0.5, 0.8333, 0.2404], ["N", 0.5, 0.3333, 0.2404], ["N", 0.6667, 0.6667, 0.2404], ["N", 0.8333, 1.0, 0.2404], ["N", 0.6667, 0.1667, 0.2404], ["N", 0.8333, 0.5, 0.2404], ["N", 0.0, 0.8333, 0.2404], ["N", 1.0, 0.3333, 0.2404], ["H", 0.3333, 1.0, 0.2626], ["H", 0.1667, 0.1667, 0.2626], ["H", 0.3333, 0.5, 0.2626], ["H", 0.5, 0.8333, 0.2626], ["H", 0.6667, 0.6667, 0.2626], ["H", 0.6667, 0.1667, 0.2626], ["H", 0.8333, 0.5, 0.2626], ["H", 0.0, 0.8333, 0.2626], ["H", 1.0, 0.3333, 0.2626], ["O", 0.4433, 0.6989, 0.9078], ["O", 0.3345, 0.0434, 0.88], ["O", 0.121, 0.3117, 0.6559], ["Ti", 0.639, 0.1445, 0.6724], ["Sr", 0.1235, 0.1056, 0.8644], ["Ti", 0.76, 0.9391, 0.8948], ["O", 0.6128, 0.6129, 0.758], ["O", 0.7688, 0.0978, 0.6498], ["Ti", 0.5072, 0.3777, 0.6734], ["O", 0.0117, 0.5623, 0.7007], ["O", 0.8696, 0.0529, 0.8663], ["O", 0.8605, 0.6578, 0.8032], ["Ti", 0.7733, 0.9904, 0.7723], ["Ti", 0.3194, 0.2496, 0.7372], ["O", 0.2537, 0.7387, 0.8661], ["O", 0.212, 0.2739, 0.822], ["O", 0.6262, 0.3034, 0.6533], ["Ti", 0.9284, 0.6869, 0.8417], ["O", 0.8785, 0.4211, 0.7747], ["O", 0.0457, 0.7231, 0.9127], ["O", 0.4935, 0.017, 0.652], ["O", 0.6531, 0.2439, 0.8092], ["O", 0.7408, 0.8295, 0.6492], ["O", 0.3515, 0.7993, 0.8079], ["Ti", 0.2053, 0.862, 0.8858], ["O", 0.6418, 0.993, 0.6983], ["O", 0.037, 0.2029, 0.914], ["Sr", 0.7293, 0.2999, 0.8645], ["Ti", 0.983, 0.608, 0.7817], ["Ti", 0.3098, 0.9121, 0.7855], ["O", 0.5351, 0.526, 0.6514], ["O", 0.7263, 0.8042, 0.7022], ["O", 0.2582, 0.5221, 0.8484], ["Ti", 0.6677, 0.6363, 0.8688], ["O", 0.1556, 0.315, 0.9609], ["O", 0.5354, 0.0137, 0.9598], ["Ti", 0.9932, 0.33, 0.9325], ["Ti", 0.8018, 0.9335, 0.8322], ["Ti", 0.9987, 0.6615, 0.6688], ["O", 0.953, 0.083, 0.6924], ["O", 0.0292, 0.0083, 0.9604], ["O", 0.646, 0.5969, 0.9067], ["Ti", 0.2227, 0.6256, 0.8186], ["O", 0.3547, 0.0691, 0.807], ["Sr", 0.0679, 0.8966, 0.7309], ["O", 0.6993, 0.8067, 0.7976], ["O", 0.5669, 0.1659, 0.7084], ["O", 0.0634, 0.0182, 0.6486], ["O", 0.321, 0.1585, 0.9567], ["O", 0.1795, 0.0938, 0.7664], ["O", 0.7857, 0.5476, 0.862], ["O", 0.0294, 0.5007, 0.9598], ["O", 0.8376, 0.628, 0.6467], ["Ti", 0.012, 0.4062, 0.684], ["O", 0.3913, 0.5835, 0.7998], ["O", 0.6773, 0.308, 0.9618], ["O", 0.4878, 0.3828, 0.81], ["Ti", 0.3717, 0.1438, 0.9159], ["O", 0.0804, 0.847, 0.8582], ["O", 0.2466, 0.3417, 0.7615], ["O", 0.1339, 0.7976, 0.7738], ["O", 0.1122, 0.7935, 0.9632], ["Ti", 0.4747, 0.8397, 0.9342], ["Ti", 0.1499, 0.6743, 0.94], ["O", 0.0082, 0.5007, 0.649], ["Ti", 0.1294, 0.156, 0.6741], ["Ti", 0.5129, 0.6936, 0.7686], ["Ti", 0.7897, 0.7222, 0.7718], ["Ti", 0.2059, 0.4769, 0.7501], ["O", 0.8868, 0.6496, 0.7514], ["O", 0.8521, 0.8598, 0.9147], ["O", 0.1527, 0.7949, 0.6517], ["O", 0.2053, 0.1225, 0.7084], ["O", 0.1444, 0.5507, 0.7813], ["Ti", 0.5757, 0.0336, 0.7327], ["Ti", 0.9959, 0.8459, 0.9345], ["O", 0.3011, 0.2532, 0.907], ["O", 0.5316, 0.5098, 0.9616], ["O", 0.6156, 0.7966, 0.9585], ["O", 0.8526, 0.1993, 0.9594], ["Ti", 0.7475, 0.6841, 0.6783], ["O", 0.1173, 0.4073, 0.7169], ["O", 0.5987, 0.8773, 0.7541], ["O", 0.4963, 0.5196, 0.8561], ["O", 0.9076, 0.3192, 0.83], ["O", 0.3721, 0.6271, 0.742], ["O", 0.8741, 0.9027, 0.7576], ["O", 0.8364, 0.29, 0.6902], ["O", 0.8277, 0.7799, 0.846], ["Ti", 0.1565, 0.178, 0.9385], ["O", 0.4046, 0.9622, 0.7519], ["O", 0.8296, 0.7036, 0.9606], ["O", 0.9303, 0.755, 0.6915], ["O", 0.3375, 0.2342, 0.653], ["O", 0.6425, 0.9873, 0.9139], ["Ti", 0.6782, 0.1843, 0.9381], ["O", 0.4083, 0.3671, 0.707], ["Ti", 0.8278, 0.2559, 0.7977], ["Ti", 0.7775, 0.9638, 0.6803], ["Ti", 0.1026, 0.1651, 0.7898], ["O", 0.0522, 0.6264, 0.8235], ["O", 0.1468, 0.9891, 0.9152], ["Ti", 0.657, 0.6596, 0.9433], ["O", 0.3138, 0.839, 0.9194], ["O", 0.6708, 0.509, 0.6946], ["O", 0.8425, 0.2978, 0.9118], ["O", 0.5588, 0.2043, 0.9111], ["O", 0.3219, 0.7084, 0.9615], ["O", 0.7444, 0.0425, 0.8099], ["O", 0.6525, 0.8122, 0.8676], ["Sr", 0.7585, 0.4023, 0.728], ["Ti", 0.4964, 0.2372, 0.7948], ["O", 0.9784, 0.0183, 0.8163], ["Ti", 0.2855, 0.6133, 0.8845], ["Ti", 0.3764, 0.4459, 0.8245], ["O", 0.1447, 0.5223, 0.9114], ["O", 0.9526, 0.1824, 0.7764], ["O", 0.4763, 0.2591, 0.7558], ["O", 0.72, 0.1354, 0.7564]]}, "definitions": "The barrier for holes is the channel's valence edge less the insulator's, and that for electrons is the insulator's conduction edge less the channel's. By our own rule, the glass's valence edge passes over one filled level for every 20 anions, which in oxides usually puts it 0.2 to 0.7 eV under the highest, and with nitrogen can put it further. Its conduction edge passes over up to as many empty levels that are spread over fewer than ten atoms.", "run_times": ["r²SCAN and HSE06 on the channel's crystal (4 atoms): 11 s on 16 vCPUs (Intel Xeon).", "melt, quench and vibrations of the glass with PET-MAD, 6 runs (104 atoms): 816 to 1,072 s each on 4 vCPUs (Intel Xeon).", "r²SCAN relaxation of the glass in the DFT code, 6 runs (104 atoms): 314 to 592 s each on 16 vCPUs (AMD EPYC, Intel Xeon).", "levels of the glass in the DFT code, once with HSE06 and twice with dielectric-dependent PBE0, 6 runs (104 atoms): 288 to 495 s each on 16 vCPUs (AMD EPYC).", "melt and quench of the insulator on the channel with PET-MAD, 10 runs (287 atoms): 1,360 to 2,589 s each on 16 vCPUs (AMD EPYC).", "r²SCAN relaxation of the stack in the DFT code, 10 runs (377 atoms): 445 to 1,117 s each on 16 vCPUs (AMD EPYC, Intel Xeon)."]}